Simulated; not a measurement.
{"formula": "Mg2RuSn", "space_group": "P6_3/mmc", "property": "Mössbauer parameters", "of": {"nucleus": "119Sn"}, "method": {"name": "r²SCAN", "program": "dft", "known_error": "In our tests its isomer shifts missed 27 measured ones by 0.12 mm/s on average, and its splittings were typically a quarter off, and too large for tin(II)."}, "notes": ["The parameters are for atoms at rest. Velocities are for the γ ray of 23.87 keV. The splitting has the sign of eQVzz, for the excited level's tabulated quadrupole moment Q of −132 mb (Stone, IAEA, INDC(NDS)-0833, 2021).", "The isomer shift is against CaSnO₃ or SnO₂, from the density at the nucleus by a straight line that is fitted to the measured shifts of 27 sites. How well it ranks similar crystals hasn't been tested.", "Spin–orbit coupling is left out, which can move the gradients at and beside Sn. In our tests it moved some heavy elements' by next to nothing, and Bi's in Bi₂Se₃ by over half."], "values": {"sites": {"Sn": {"isomer_shift_mm_per_s": 1.73, "quadrupole_splitting_mm_per_s": -2.41, "Vzz_1e21_V_per_m2": 29.1, "asymmetry": 0, "Vzz_axis": "along c"}}}, "structure": {"cell": {"a": 4.543, "c": 8.645}, "sites": [["Mg", "4f", "1/3", "2/3", 0.5761], ["Ru", "2c", "1/3", "2/3", 0.25], ["Sn", "2b", 0, 0, 0.25]], "relaxed_in": "r²SCAN", "starting_structure": "a calculated one from the Alexandria database"}, "ground_state": {"method": "r²SCAN", "program": "dft", "energy_above_hull_meV_per_atom": 32, "magnetic_order": "none"}, "notes_on_the_results": {"notes": ["By Löwdin's projections, Sn's valence shell holds 1.53 s and 3.35 p electrons, of which the p orbital along the axis of Vzz holds 0.99 electrons, and the two across it 1.18 each on average. These counts move charge from anions to cations, so they compare only between sites with like neighbours, and to about 0.03 electron. In our tests an imbalance of under 0.2 electron followed the gradient poorly. In a few test crystals an s electron was worth about +3.6 mm/s of shift, and a p electron −0.4."]}, "run_times": {"this_property": ["r²SCAN single point with electric field gradients (8 atoms, 3,240 k-points): 11 s on 16 vCPUs (AMD EPYC).", "r²SCAN single point with electric field gradients (8 atoms, 1,568 k-points): 23 s on 4 vCPUs (AMD EPYC).", "r²SCAN single point (8 atoms, 726 k-points): 17 s on 4 vCPUs (AMD EPYC).", "Together these used 5.6 vCPU-minutes."]}}